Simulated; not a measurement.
{"formula": "Ba2CuO3", "space_group": "Immm", "property": "core-level binding energy in X-ray photoemission", "of": {"line": "O 1s"}, "method": {"name": "HSE06 without the valence electrons' spin–orbit coupling, with a core electron taken out of one atom in a supercell of 48 atoms, and the valence electrons relaxed (ΔSCF)", "program": "dft", "known_error": "In our tests without moments, this calculation in HSE06 missed 25 measured lines of B to Ti by 0.45 eV on average, mostly on the low side."}, "notes": ["The spins were started in the crystal's antiferromagnetic order.", "Counted from the valence band's top, an energy tells as much of that top as of the atom's charge, and a spectrum that is counted from the Fermi level would lie higher.", "The sites of O are numbered as the structure lists them, and a value without a site is the mean over its atoms.", "The energies are the calculation's own, with no measured line to set their scale. In the supercell, the DFT code's search for a lower state of the electrons was off. Satellites, vibrations and surfaces are left out.", "The remaining notes are on the crystal's structure and ground state.", "r²SCAN can choose the wrong magnetic order, or give one to a crystal that really has none."], "caution": "The crystal's structure or ground state is in some doubt; see the notes after the results.", "structure": {"cell": {"a": 3.802, "b": 4.105, "c": 13.091}, "sites": [["Ba", "4i", 0, 0, 0.3544], ["Cu", "2a", 0, 0, 0], ["O", "2d", 0.5, 0, 0.5], ["O", "4i", 0, 0, 0.1469]], "relaxed_in": "r²SCAN", "starting_structure": "a calculated one from the Materials Project"}, "values": {"binding_energy_from_the_valence_band_top_eV": 526.49, "binding_energy_from_the_valence_band_top_by_site_eV": {"O1": 526.61, "O2": 526.43}, "counted_from": "the valence band's top"}, "ground_state": {"method": "r²SCAN", "program": "dft", "energy_above_hull_meV_per_atom": 0, "magnetic_order": "antiferromagnetic"}, "notes_on_the_results": {"notes": ["The same calculation in plain r²SCAN gives a mean of 528.17 eV. Part of that difference is the core's own, and alike in all of the element's crystals.", "The hole leaves the supercell charged. The DFT code adds 0.30 eV for its periodic images, with the electrons' permittivity of 4.4 to 14.6 that it gives in PBEsol+U.", "The remaining notes are on the crystal's structure and ground state.", "Without a U, the gap in r²SCAN of a compound with moments on an open d shell can be several times too narrow."]}, "run_times": {"this_property": ["HSE06 single point (12 atoms, 48 k-points, spin-polarised): 21 s on 16 vCPUs (AMD EPYC).", "PBEsol+U DFPT permittivity and Born charges with their ground state (12 atoms, 160 k-points, 640-point k-mesh for the field's response in a reduced basis, spin-polarised): 9.0 min on 16 vCPUs (AMD EPYC).", "pydefect, image-charge correction: 2 s on 4 vCPUs (Intel Xeon).", "HSE06 ΔSCF core-level binding energy from a ground state and a core-hole run, 2 runs (48 atoms, 12 k-points, spin-polarised): 25 to 29 min each on 32 vCPUs (AMD EPYC).", "r²SCAN single point (12 atoms, 48 k-points, spin-polarised): 8 s on 4 vCPUs (AMD EPYC).", "r²SCAN ΔSCF core-level binding energy from a ground state and a core-hole run, 2 runs (48 atoms, 12 k-points, spin-polarised): 1.9 to 2.0 min each on 16 vCPUs (AMD EPYC).", "Together these used 32 vCPU-hours."]}}